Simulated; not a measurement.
{"formula": "Hg2SnS2Br2", "space_group": "P2_1/c", "property": "electric field gradients and quadrupole couplings", "method": {"name": "r²SCAN+rVV10", "program": "dft", "known_error": "These runs use's own PAW data, which differ from the ground state's."}, "notes": ["The gradients are for atoms at rest. Vzz is the tensor's principal value of largest size. A coupling is the size of eQVzz/h, for the isotope's tabulated quadrupole moment Q (Stone, IAEA, INDC(NDS)-0833, 2021). A site's number counts its element's sites in the structure's order.", "Spin–orbit coupling is left out, which can move the gradients at and beside Hg and Sn. In our tests it moved some heavy elements' by next to nothing, and Bi's in Bi₂Se₃ by over half.", "The remaining notes are on the crystal's structure and ground state.", "The gap in r²SCAN+rVV10 is typically 20 to 30% too narrow, by our tests."], "caution": "The crystal's structure or ground state is in some doubt; see the notes after the results.", "values": {"sites": {"Hg1": {"Vzz_1e21_V_per_m2": -62.2, "asymmetry": 0.18, "Vzz_axis": "towards a neighbouring S", "isotope": "201Hg", "quadrupole_coupling_size_MHz": 582, "highest_NQR_line_MHz": 292}, "Hg2": {"Vzz_1e21_V_per_m2": -66.1, "asymmetry": 0.18, "Vzz_axis": "towards a neighbouring S", "isotope": "201Hg", "quadrupole_coupling_size_MHz": 619, "highest_NQR_line_MHz": 311}, "Sn": {"Vzz_1e21_V_per_m2": -2.53, "asymmetry": 0.3}, "S1": {"Vzz_1e21_V_per_m2": -11.4, "asymmetry": 0.6, "isotope": "33S", "quadrupole_coupling_size_MHz": 19.1, "highest_NQR_line_MHz": 10.1}, "S2": {"Vzz_1e21_V_per_m2": -13.3, "asymmetry": 0.26, "isotope": "33S", "quadrupole_coupling_size_MHz": 22.4, "highest_NQR_line_MHz": 11.3}, "Br1": {"Vzz_1e21_V_per_m2": 9.08, "asymmetry": 0.62, "isotope": "79Br", "quadrupole_coupling_size_MHz": 67.8, "highest_NQR_line_MHz": 36.0}, "Br2": {"Vzz_1e21_V_per_m2": -16.6, "asymmetry": 0.56, "isotope": "79Br", "quadrupole_coupling_size_MHz": 124, "highest_NQR_line_MHz": 65.1}}}, "structure": {"cell": {"a": 9.296, "b": 8.065, "c": 12.506, "beta": 123.79}, "sites": [["Hg", "4e", 0.0845, 0.1806, 0.1249], ["Hg", "4e", 0.2643, 0.0567, 0.8898], ["Sn", "4e", 0.3555, 0.5859, 0.0791], ["S", "4e", 0.2027, 0.5844, 0.5254], ["S", "4e", 0.3543, 0.1889, 0.7678], ["Br", "4e", 0.0535, 0.1084, 0.3795], ["Br", "4e", 0.3956, 0.6744, 0.8786]], "relaxed_in": "r²SCAN+rVV10", "starting_structure": "a calculated one from the Materials Project"}, "ground_state": {"method": "r²SCAN+rVV10", "program": "dft", "energy_above_hull_meV_per_atom": 8, "magnetic_order": "none"}, "notes_on_the_results": {"notes": ["We haven't compared a gradient at Hg1 and Hg2 with measurement, so the known error doesn't cover it.", "The remaining notes are on the crystal's structure and ground state.", "Learned potentials relaxed some other structures of this formula and put them higher, and DFT didn't calculate them, so one may still be lower."]}, "run_times": {"this_property": ["r²SCAN+rVV10 single point with electric field gradients (28 atoms, 54 k-points): 82 s on 4 vCPUs (Intel Xeon)."]}}